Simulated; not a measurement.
{"formula": "Ti3TaNi2", "space_group": "P4/mmm", "property": "relaxed structure and formation energy", "method": {"name": "r²SCAN", "program": "dft", "known_error": "On alloys and other crystals with few anions or none in our tests, it missed measured formation enthalpies by 0.05 eV per atom and volumes by 1.5% on average. Its competing phases and elements may have used any of our builds. Put on one zero, their energies agreed within 0.13 meV per atom in nine of ten, but about one magnetic run in fifty ended in another state."}, "notes": ["A learned potential took the relaxation's first steps, and DFT finished it. No distortion of lower symmetry was looked for, except any that an order of spins or orbitals brings, so the crystal may be unstable against one.", "The values with spin–orbit coupling rest on a further run, with no atom moved. All the others leave it out.", "The hull is built from a list of measured and predicted phases of these elements, in the same method. Most of those were relaxed by a learned potential and then loosely by DFT, which in a few left the potential's cell as it was.", "In our tests the cohesive energies of 22 transition metals missed by 0.4 eV per atom on average, and a compound carries its elements' errors in proportion.", "The states at the Fermi level are averaged over about 0.1 eV.", "A label such as Ti1 counts that element's sites, in the structure's order.", "The formation energy is relative to ω-Ti (lower in r²SCAN than its usual form), bcc Ta and ferromagnetic fcc Ni.", "Our list of phases has no other structure of this formula, so none was compared."], "structure": {"cell": {"a": 2.955, "c": 10.167}, "sites": [["Ti", "1a", 0, 0, 0], ["Ti", "2g", 0, 0, 0.3028], ["Ta", "1d", 0.5, 0.5, 0.5], ["Ni", "2h", 0.5, 0.5, 0.1469]], "relaxed_in": "r²SCAN", "before_relaxation": {"source": "a calculated one from the Alexandria database", "space_group": "P4/mmm", "cell": {"a": 2.93, "c": 10.501}, "sites": [["Ti", "1a", 0, 0, 0], ["Ti", "2g", 0, 0, 0.3044], ["Ta", "1d", 0.5, 0.5, 0.5], ["Ni", "2h", 0.5, 0.5, 0.1531]]}}, "values": {"formation_energy_eV_per_atom": -0.215, "energy_above_hull_meV_per_atom": 60, "cohesive_energy_eV_per_atom": 5.43, "band_gap_eV": 0.0, "states_at_fermi_level_per_eV_per_atom": 1.09, "unenhanced_sommerfeld_coefficient_mJ_per_K2_per_mol_of_atoms": 2.56, "density_g_per_cm3": 8.27, "volume_Å3_per_atom": 14.79, "magnetic_order": "none", "formation_energy_with_spin_orbit_eV_per_atom": -0.219, "band_gap_with_spin_orbit_eV": 0.0, "states_at_fermi_level_with_spin_orbit_per_eV_per_atom": 1.0, "dimensions_of_bonding": 3, "is_polar": false, "nearest_neighbours_Å": {"Ti–Ni": 2.57, "Ti–Ta": 2.9}, "neighbours": {"Ti1": "8 Ni at 2.57 Å and 6 Ti (4 at 2.95 and 2 at 3.08 Å)", "Ti2": "4 Ni at 2.62 Å, 4 Ta at 2.90 Å and 5 Ti (4 at 2.95 and 1 at 3.08 Å)", "Ta": "8 Ti at 2.90 Å and 4 Ta at 2.95 Å [cuboctahedron]", "Ni": "8 Ti (4 at 2.57 and 4 at 2.62 Å) and 5 Ni (4 at 2.95 and 1 at 2.99 Å)"}, "shortest_distances_of_other_pairs_Å": {"Ta–Ni": 3.59}, "lowest_mixture_of_other_formulas": [{"formula": "Ti2Ni", "space_group": "Fd-3m", "share_of_atoms": 0.5, "formation_energy_eV_per_atom": -0.28, "structure_is_from": "the Materials Project"}, {"formula": "TiNi", "space_group": "Cmcm", "share_of_atoms": 0.333, "formation_energy_eV_per_atom": -0.4, "structure_is_from": "the Materials Project"}, {"formula": "Ta", "space_group": "P-42_1m", "share_of_atoms": 0.167, "formation_energy_eV_per_atom": -0.01, "lies_below_the_elements_reference": true, "structure_is_from": "the Materials Project"}], "energy_above_that_mixture_meV_per_atom": 60}, "notes_on_the_results": {"notes": ["No lower state came from starting with parallel or opposed spins. The first, coarse run had moments, which died in the relaxation."]}, "run_times": {"relaxation_and_ground_state": ["The learned potential PET-OMat, first guess at the structure, which DFT may not use (6 atoms): 11 s on 4 vCPUs (AMD EPYC).", "r²SCAN single point, 20 runs: from 6 s (6 atoms, 400 k-points, light settings) to 30 s (12 atoms, 200 k-points, spin-polarised, light settings) on 4 vCPUs, summing to 5.0 min.", "r²SCAN relaxation, 2 runs (6 atoms, 486 k-points, spin-polarised, 5 steps): 13 to 15 s each on 16 vCPUs (AMD EPYC).", "r²SCAN single point with band energies (6 atoms, 484 k-points, bands at 241 k-points): 15 s on 4 vCPUs (Intel Xeon).", "r²SCAN single point with density of states (6 atoms, 200 k-points, 1,600-point k-mesh for the density of states): 13 s on 4 vCPUs (Intel Xeon).", "r²SCAN+SOC single point with density of states (6 atoms, 200 k-points, 1,600-point k-mesh for the density of states): 13 s on 16 vCPUs (AMD EPYC).", "Together these used 34 vCPU-minutes."]}}